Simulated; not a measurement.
{"series": "SiH2SiH2* → 2 SiH2* on δ-Ni₂Si(100)", "what_changes": "the layer that covers the face", "about": "These values are gathered from the members' own records, and the series may have further members that aren't given here. A pair of members is compared in the methods that have both. The methods disagree on it if two put it in opposite orders, each by more than any stated margin, and it's otherwise too close to tell if one is within that margin. Signs are counted likewise. A percentage is null where the mean size is within the margin. Agreement between methods doesn't show that they're right.", "quantities": [{"quantity": "the top above the reactants, in eV", "methods_and_checks": ["Plane-wave PAW DFT. rev-vdW-DF2 made the structures and vibrations, from starts that learned potentials proposed, and r²SCAN+rVV10, optB88-vdW and RPBE are single points on those structures. optB88-vdW is close kin to rev-vdW-DF2, so their agreement shows little. RPBE has no dispersion, so it binds large fragments too weakly, to the slab and to each other. A star marks what is adsorbed. Energies are electronic, with no zero-point energy unless they say so. PET-MAD ran with D3 dispersion. A covered cell keeps its whole layer, and no barrier to getting through that is counted. Against 15 barriers of small molecules on Ru, Rh, Ir and NiAl, derived from measurements (three are those of functionals that match molecular beams, one of them RPBE), the mean absolute error was 0.41 eV (46% of the mean size) in rev-vdW-DF2, 0.50 (55%) in r²SCAN+rVV10, 0.35 (39%) in optB88-vdW and 0.16 (18%) in RPBE. On average rev-vdW-DF2 put the 7 from the gas 0.56 eV (77%) too low, the 5 splittings on the surface 0.29 eV (31%) too low and the 3 recombinations 0.28 eV (22%) too high. In rev-vdW-DF2, 29 differences between them of over 0.2 eV (0.87 on average) were 58% off, and 86% had the right sign. So rev-vdW-DF2 missed our pass mark (0.2 eV and 25%, with differences under 50% off and 85% right in sign). RPBE met it. Trends between faces are barely tested. No measured case had a halogen, a precursor or a large ligand, or was on Mo or a silicide. That check is of clean faces. Among spectators only two values were checked, water's binding among O on Ru and CO's barrier to burning among O on Rh (with 0.44 of a layer, against the measured 0.5), and the mean absolute error was 0.18 eV (20% of the mean size) in rev-vdW-DF2, 0.33 (37%) in r²SCAN+rVV10, 0.18 (21%) in optB88-vdW and 0.27 (30%) in RPBE. These are too few for a pass."], "members": [{"member": "none", "rev-vdW-DF2": 0.53, "r²SCAN+rVV10": 0.48, "optB88-vdW": 0.58, "RPBE": 0.58}, {"member": "PF3*, 3 in the cell, or 2.9 a nm²", "note": "The Si–Si distance is already 2.95 Å in the minimum before this saddle, which is past what counts as a bond. Its own record lists doubts. ", "rev-vdW-DF2": 0.96, "r²SCAN+rVV10": 0.98, "optB88-vdW": 0.96, "RPBE": 1.09}, {"member": "Si*, 14 in the cell, or 13.4 a nm²", "note": "Its own record lists doubts.", "rev-vdW-DF2": 0.93, "r²SCAN+rVV10": 1.04, "optB88-vdW": 1.0, "RPBE": 1.09}], "agreement": {"margin": 0.05, "all methods but RPBE": {"on_each_member's_sign": {"agree": 3, "disagree": 0}, "on_each_pair's_order": {"agree": 2, "disagree": 0, "too_close_to_tell": 1}}, "all methods": {"on_each_member's_sign": {"agree": 3, "disagree": 0}, "on_each_pair's_order": {"agree": 2, "disagree": 0, "too_close_to_tell": 1}}, "r²SCAN+rVV10 against rev-vdW-DF2": {"on_each_member's_sign": {"agree": 3, "disagree": 0}, "on_each_pair's_order": {"agree": 2, "disagree": 0, "too_close_to_tell": 1}, "mean_difference": 0.0267, "mean_absolute_difference_as_percent_of_the_mean_size": 7.4, "mean_absolute_difference_in_changes_between_members_as_percent_of_their_mean_size": 37.2}, "optB88-vdW against rev-vdW-DF2": {"on_each_member's_sign": {"agree": 3, "disagree": 0}, "on_each_pair's_order": {"agree": 2, "disagree": 0, "too_close_to_tell": 1}, "mean_difference": 0.04, "mean_absolute_difference_as_percent_of_the_mean_size": 5.0, "mean_absolute_difference_in_changes_between_members_as_percent_of_their_mean_size": 16.3}, "RPBE against rev-vdW-DF2": {"on_each_member's_sign": {"agree": 3, "disagree": 0}, "on_each_pair's_order": {"agree": 2, "disagree": 0, "too_close_to_tell": 1}, "mean_difference": 0.113, "mean_absolute_difference_as_percent_of_the_mean_size": 14.0, "mean_absolute_difference_in_changes_between_members_as_percent_of_their_mean_size": 25.6}}}]}